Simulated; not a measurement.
{"formula": "Ca4InSnN2", "space_group": "Amm2", "property": "Bader charges", "method": {"name": "r²SCAN, with Bader's analysis of the density", "program": "our DFT code", "known_error": "In our tests on over 100 crystals, our DFT code's and VASP's mean charges of an element differed by 0.01 e in the median, and by about 0.3 e at most, in perchlorates, where our DFT code's match a calculation with all the electrons."}, "notes": ["A Bader charge is not an oxidation state: in a salt it's usually smaller, and in an alloy it also counts how the atoms share the space.", "Our own script averages the atoms' charges, and gives any maximum of the density on a bond between two like atoms of a non-metal or metalloid to those atoms.", "Electrons between the atoms, as in an electride, count as an atom's unless the density has a maximum there.", "The values leave out spin–orbit coupling."], "structure": {"cell": {"a": 4.929, "b": 3.512, "c": 20.083}, "sites": [["Ca", "2a", 0, 0, 0], ["Ca", "2a", 0, 0, 0.161], ["Ca", "2b", 0.5, 0, 0.4016], ["Ca", "2b", 0.5, 0, 0.5625], ["In", "2a", 0, 0, 0.8234], ["Sn", "2b", 0.5, 0, 0.7413], ["N", "2a", 0, 0, 0.5822], ["N", "2b", 0.5, 0, 0.98]], "relaxed_in": "r²SCAN", "starting_structure": "a calculated one from the Open Quantum Materials Database"}, "values": {"mean_charges_e": {"Ca": 1.38, "In": -0.59, "Sn": -0.92, "N": -2.0}, "mean_basin_volumes_Å3": {"Ca": 14.3, "In": 35.8, "Sn": 39.8, "N": 20.5}}, "ground_state": {"method": "r²SCAN", "program": "our DFT code", "energy_above_hull_meV_per_atom": 11, "magnetic_order": "none"}, "run_times": {"this_property": ["Our DFT code, r²SCAN single point with Bader charges (8 atoms, 560 k-points): 50 s on 4 vCPUs (AMD EPYC)."]}}